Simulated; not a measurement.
{"formula": "CaLaSn", "space_group": "P4/nmm", "property": "optical response and colour of a metal", "method": {"name": "r²SCAN", "program": "dft", "known_error": "In our tests on 21 metals, its reflectance near 633 nm missed the measured one by 4 percentage points in the median, but by 19 to 28 in copper, TiN and AuAl₂, and in an earlier test by 38 in VN."}, "notes": ["The spectrum is that of independent particles, without local fields or spin–orbit coupling. The free electrons' damping isn't calculated, but taken as 0.1 eV. The transitions between bands are smeared by 0.1 eV, and their lifetimes, which would smooth peaks and dips, are left out.", "A reflectance is a flat surface's at normal incidence, and the colour is that of its mirror reflection in daylight. They and ε are means over polarisations. The film is free-standing and has that mean ε, and the sunlight is AM1.5G. The sphere is far smaller than the wavelength, and a value for a range is a mean over photon energy.", "These are the figures of the magnetic order that is given, and can change much with that order. The plasma energy and colour can be far off if the moments are false. r²SCAN misplaces the f levels of La, so the transitions from or to them are unreliable.", "The lowest plasmon is taken as the first energy at which ε₁ rises through zero with an ε₂ under 2, or under 5 if that zero is sharp. The strongest peak of energy loss can lie far higher. Over 8 eV ε₁ often grazes zero, so the plasmon can be many eV wide, and another zero could have counted. Its energy hasn't been tested against measurement.", "The remaining notes are on the crystal's structure and ground state.", "r²SCAN can give a metal moments that are too large, or that the real one lacks, and can choose the wrong order."], "values": {"unscreened_plasma_energy_of_free_electrons_eV": 1.71, "least_unscreened_plasma_energy_over_polarisations_eV": 1.62, "polarisation_of_plasmon_and_onset": "along c", "lowest_plasmon_eV": 11.96, "interband_onset_eV": null, "reflectance_percent": {"450 nm": 52, "550 nm": 44, "633 nm": 45, "650 nm": 45}, "permittivity_at_633_nm": {"ε1": 7.1, "ε2": 16}, "interband_ε2": {"0.5 eV": 15, "0.75 eV": 9.8, "1 eV": 10, "1.25 eV": 12, "1.5 eV": 14, "2 eV": 16, "3 eV": 11, "5 eV": 5.9}, "colour_CIELAB": {"L*": 73, "a*": 3, "b*": -6, "C*": 7}, "sunlight_absorbed_by_an_opaque_piece_percent": 56, "daylight_through_a_10_nm_film_percent": 29, "width_of_hyperbolic_range_eV": 0.0, "absorption_of_a_small_sphere_in_water_um2_per_um3": {"400 to 700 nm": 16, "700 to 1350 nm": 4.2}, "mean_interband_ε2_from_800_to_2500_nm": 12}, "structure": {"origin_choice": 2, "cell": {"a": 4.768, "c": 8.785}, "sites": [["Ca", "2a", 0.75, 0.25, 0], ["La", "2c", 0.25, 0.25, 0.361], ["Sn", "2c", 0.25, 0.25, 0.7401]], "relaxed_in": "r²SCAN", "starting_structure": "a calculated one from the Alexandria database"}, "ground_state": {"method": "r²SCAN", "program": "dft", "energy_above_hull_meV_per_atom": 20, "magnetic_order": "ferromagnetic"}, "notes_on_the_results": {"notes": ["The free electrons' plasma energy is 1.71 eV (1.6 across c and 1.9 along c). The plasmon is given for light polarised along c, where the crystal conducts best. That polarisation's ε₁ first rises through zero at 0.36 eV, but with an ε₂ of 23 that is too damped to count as a plasmon. The lowest zero that is sharp, or has little loss, is the plasmon at 11.96 eV.", "Up to 8 eV, the mean ε₂ of the transitions between bands has local peaks of 18 at 1.7 eV and 7.4 at 5.8 eV. For light polarised along c, the ε₂ of the transitions between bands is already over 1 at 0.3 eV, the lowest energy that is looked at, so no onset is given. A clear window, in which it stays under 1 just above the plasmon, is looked for only where the plasmon lies under 5 eV.", "At 633 nm, depending on the polarisation, it reflects 43% across c and 49% along c, a contrast of 6 points.", "The absorption of a small sphere of it in water has no strong, clear peak between 0.5 and 5 eV, but rises to 67 μm² per μm³ by 5 eV. The sphere's plasmon needs ε₁ near −3.5 and a small ε₂.", "From 3.50 eV to 6.01 eV, ε₁ is negative for one polarisation and positive for another, and that is the widest of several such stretches. But to count as hyperbolic it has to be larger in size than ε₂ in both, and no such range is 0.05 eV wide. Within that stretch it comes nearest at 5.75 eV, where ε is −2.1 + 7.3i across c and 2.0 + 7.0i along c.", "The remaining notes are on the crystal's structure and ground state.", "The crystal lies 20 meV per atom above another structure of this formula, one built by analogy with a form of PrMgSn, in space group I4/mmm."]}, "run_times": {"this_property": ["r²SCAN single point with independent-particle optics (6 atoms, 432 k-points, 126 bands, k·p interpolation between the k-points, spin-polarised): 2.8 min on 4 vCPUs (Intel Xeon)."]}}